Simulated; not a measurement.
{"formula": "Ca4YZn5", "space_group": "P4/mmm", "property": "plasma frequency and Fermi velocity", "method": {"name": "r²SCAN", "program": "The DFT code and BoltzTraP2 26.3.1", "known_error": "In our tests on 28 metals, its plasma frequencies missed the measured ones by 13% in the median and were mostly too high, most of all in the magnets Fe and FeSn, at 1.7 and 2.6 times the measured."}, "notes": ["BoltzTraP2 interpolated the bands from 108 irreducible k-points. The sums over the Fermi surface are at 300 K, without spin–orbit coupling. The plasma frequency is Drude's, unscreened. All electrons are taken to have one mean free path λ, which isn't calculated. Correlations that make electrons heavier are left out."], "values": {"plasma_frequency_eV": 4.91, "rms_fermi_velocity_1e5_m_per_s": 6.01, "resistivity_times_mean_free_path_1e-16_ohm_m2": 13.0, "lowest_plasma_frequency_eV": 4.54, "highest_plasma_frequency_eV": 5.09, "resistivity_times_mean_free_path_along_best_axis_1e-16_ohm_m2": 12.0, "resistivity_times_mean_free_path_along_worst_axis_1e-16_ohm_m2": 15.9}, "structure": {"cell": {"a": 3.633, "c": 18.201}, "sites": [["Ca", "2g", 0, 0, 0.1968], ["Ca", "2g", 0, 0, 0.399], ["Y", "1a", 0, 0, 0], ["Zn", "1d", 0.5, 0.5, 0.5], ["Zn", "2h", 0.5, 0.5, 0.0917], ["Zn", "2h", 0.5, 0.5, 0.2992]], "relaxed_in": "r²SCAN", "starting_structure": "a calculated one from the Alexandria database"}, "ground_state": {"method": "r²SCAN", "program": "dft", "energy_above_hull_meV_per_atom": 25, "magnetic_order": "none"}, "notes_on_the_results": {"notes": ["The plasma frequency is 5.09 eV in the ab plane and 4.54 along c, with a root mean square of 4.91. On their own k-mesh, these sums have 0.61 states per eV and atom at the Fermi level.", "The resistivity times λ is 12.0 × 10⁻¹⁶ Ω m² in the ab plane and 15.9 along c, with a harmonic mean of 13.0."]}, "run_times": {"this_property": ["r²SCAN single point with band energies (10 atoms, 256 k-points, bands at 45 k-points): 21 s on 4 vCPUs (AMD EPYC).", "r²SCAN single point with band energies, 2 runs (10 atoms, 256 k-points): 12 s (bands at 108 k-points) and 13 s (bands at 320 k-points) on 16 vCPUs (AMD EPYC).", "BoltzTraP2, band interpolation and Boltzmann transport, 2 runs (10 atoms, 10 bands): 7 s (45 irreducible k-points) and 7 s (108 irreducible k-points) on 4 vCPUs (AMD EPYC).", "Together these used 9.0 vCPU-minutes."]}}